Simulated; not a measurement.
{"formula": "ReB4", "space_group": "P6_3/mmc", "property": "relaxed structure and ground state", "method": {"name": "HSEsol", "program": "dft", "in_general": "The crystal is relaxed with density functional theory in a plane-wave PAW code, using HSEsol, a hybrid of PBEsol with a quarter of exact exchange at short range, with spin. DFT starts from a learned potential's guess (PET-MAD or PET-OMat) where that lies near the starting structure, and from the starting structure too where the guess goes far. A few collinear magnetic orders are tried wherever a moment survives, and the relaxation keeps the starting symmetry unless such an order lowers it. All this is at 0 K, for perfectly ordered crystals, without zero-point energy, spin–orbit coupling, a Hubbard U or long-range dispersion forces. Here r²SCAN relaxes each crystal first and searches its magnetic orders. HSEsol then relaxes it again on a coarser k-mesh, and its energy is corrected to the usual mesh by the change that r²SCAN shows between the two. In HSE06, where we tested it, that leaves an error of about 2 meV per atom in an insulator, and up to 20 in a metal. Where both functionals give a crystal no moments and a gap of over 0.15 eV, and r²SCAN shows that the coarser mesh displaces its structure, that is corrected in the same way.", "caveats": ["HSEsol keeps HSE06's screening length, which HSE06's authors chose partly by its agreement with 13 solids' measured band gaps."]}, "notes": ["HSEsol began from r²SCAN's result, and ran on a coarser k-mesh. Its energy is corrected to the usual mesh by the change that r²SCAN shows between the two, which in a metal leaves it uncertain by 5 to 20 meV per atom."], "structure": {"cell": {"a": 2.901, "c": 10.74}, "sites": [["Re", "2c", "1/3", "2/3", 0.25], ["B", "4f", "1/3", "2/3", 0.0417], ["B", "4f", "1/3", "2/3", 0.6159]], "relaxed_in": "HSEsol", "starting_structure": "a guess, made by putting its elements into the structure of WB4 from the Open Quantum Materials Database", "before_relaxation": {"space_group": "P6_3/mmc", "cell": {"a": 2.951, "c": 10.999}, "sites": [["Re", "2c", "1/3", "2/3", 0.25], ["B", "4f", "1/3", "2/3", 0.0454], ["B", "4f", "1/3", "2/3", 0.6109]]}}, "values": {"volume_Å3_per_atom": 7.83, "density_g_per_cm3": 9.74, "formation_energy_eV_per_atom": -0.238, "band_gap_eV": 0.0, "magnetic_order": "none"}, "notes_on_the_results": {"notes": ["Relaxed ReB₄: space group P6_3/mmc, 10 atoms in the primitive cell, 7.83 Å³ per atom, 9.74 g/cm³", "Neighbours: Re has 8 B (6 at 2.21 and 2 at 2.24 Å) and 6 Re at 2.90 Å. B1 has 7 B (1 at 1.69, 3 at 1.85 and 3 at 1.90 Å) and 1 Re at 2.24 Å. B2 has 4 B (1 at 1.69 and 3 at 1.85 Å) and 3 Re at 2.21 Å.", "Formation energy: −0.238 eV per atom, from hcp Re (space group P6_3/mmc) and α-rhombohedral B (space group R-3m).", "Magnetism: no moments. No lower state with moments came from a search in r²SCAN, or from a start with high spins in HSEsol.", "r²SCAN had relaxed the crystal to 8.01 Å³ per atom.", "Band gap (HSEsol): none, so it is a metal."]}, "run_times": {"this_calculation": ["The learned potential PET-MAD, first guess at the structure, which DFT may not use (10 atoms): 10 s on 4 vCPUs (AMD EPYC).", "r²SCAN single point, 6 runs (10 atoms): from 3 s (243 k-points) to 10 s (576 k-points, spin-polarised, light settings) on 4 vCPUs (AMD EPYC), summing to 40 s.", "r²SCAN relaxation (10 atoms, 676 k-points, 6 steps): 6 s on 4 vCPUs (AMD EPYC).", "r²SCAN relaxation (10 atoms, 1,445 k-points, 5 steps): 6 s on 16 vCPUs (AMD EPYC).", "HSEsol single point, 3 runs (10 atoms, 243 k-points): from 18 s to 43 s (spin-polarised) on 16 vCPUs, summing to 98 s.", "HSEsol relaxation (10 atoms, 243 k-points, 5 steps): 50 s on 16 vCPUs (AMD EPYC).", "Together these used 45 vCPU-minutes."]}}